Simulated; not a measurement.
{"material": "amorphous Fe₇₅P₂₅", "nominal_atomic_percent": {"Fe": 75.0, "P": 25.0}, "how_its_cells_were_made": "The learned potential PET-OMat-S 1.0 cooled 4 melts of about 100 atoms (starting temperature 1500 to 1700 K) at 17 to 18 K/ps, with its pressure corrected to DFT's, to 45% of their starting temperature, and then to 300 K in a few ps. VASP, in r²SCAN at one k-point, with collinear spin from a ferromagnetic start, then relaxed each glass's atoms and volume at 0 K. So fast a quench leaves more disorder than a real glass has, and the composition may really crystallise or unmix.", "cell": "Number 1 of 4. One cell's values scatter about the glass's.", "atoms_in_the_cell": {"Fe": 73, "P": 24}, "structure": {"method": "A learned potential's quench, relaxed in r²SCAN by VASP.", "cubic_cell_side_angstrom": 10.446, "positions_angstrom": {"Fe": [[3.22, 1.21, 1.56], [9.42, 2.46, 6.94], [6.34, 3.57, 2.24], [0.27, 3.89, 8.57], [8.47, 0.86, 9.15], [5.83, 6.55, 3.85], [4.84, 5.78, 9.22], [6.27, 1.91, 4.26], [8.35, 3.58, 4.26], [8.43, 1.24, 5.05], [4.56, 7.06, 1.13], [5.76, 8.19, 9.7], [6.95, 3.23, 6.62], [0.03, 9.08, 1.17], [4.25, 3.37, 5.92], [10.29, 5.22, 3.43], [0.19, 8.71, 5.86], [1.94, 6.52, 5.06], [6.13, 1.77, 9.0], [0.8, 1.17, 8.29], [2.2, 1.29, 4.07], [0.67, 7.78, 3.31], [3.56, 5.94, 7.16], [2.0, 10.09, 0.12], [6.93, 4.33, 9.4], [8.56, 7.62, 4.04], [0.55, 8.91, 8.88], [5.91, 1.16, 1.6], [8.06, 5.71, 5.62], [4.37, 2.92, 0.11], [8.36, 1.91, 2.57], [9.91, 10.18, 3.48], [3.34, 7.92, 9.4], [1.97, 7.55, 0.99], [7.31, 10.23, 3.34], [4.12, 8.11, 5.63], [10.17, 6.42, 7.41], [2.38, 0.03, 6.29], [2.95, 5.17, 0.46], [5.94, 5.43, 6.74], [8.46, 0.15, 1.03], [7.0, 6.36, 0.52], [2.17, 7.96, 7.17], [9.46, 6.67, 1.67], [2.79, 3.88, 8.66], [6.71, 7.85, 5.86], [9.32, 10.31, 7.1], [2.28, 4.06, 4.64], [0.55, 4.88, 0.68], [8.34, 8.23, 10.2], [10.32, 4.4, 5.82], [9.09, 5.54, 9.66], [7.42, 6.71, 8.24], [6.15, 8.91, 1.61], [4.0, 5.02, 2.83], [2.02, 9.72, 2.59], [6.05, 4.31, 4.5], [8.48, 4.4, 1.36], [0.11, 2.47, 4.25], [6.11, 10.25, 5.56], [1.67, 2.67, 6.56], [1.75, 2.43, 10.35], [4.31, 0.29, 9.87], [3.69, 1.71, 7.92], [4.51, 0.14, 3.37], [4.65, 9.77, 7.45], [0.59, 1.17, 1.92], [9.69, 2.64, 10.42], [7.04, 9.33, 7.95], [3.48, 7.75, 3.21], [2.06, 3.37, 2.27], [4.21, 2.64, 3.31], [1.64, 6.11, 9.09]], "P": [[6.67, 10.2, 10.11], [7.75, 5.57, 3.16], [4.17, 1.12, 5.55], [0.4, 0.87, 5.82], [5.59, 8.69, 3.94], [10.21, 3.27, 2.18], [10.39, 0.47, 10.27], [4.17, 5.61, 5.04], [1.63, 4.99, 7.02], [1.91, 5.83, 2.56], [5.2, 7.5, 7.63], [7.34, 1.08, 7.13], [8.6, 4.62, 7.6], [10.09, 6.64, 5.2], [8.43, 8.61, 2.08], [3.83, 9.24, 1.23], [5.22, 4.94, 0.89], [5.05, 3.62, 8.1], [0.05, 7.19, 10.21], [7.44, 2.49, 0.34], [9.08, 8.3, 7.94], [2.18, 8.97, 4.73], [8.34, 9.4, 5.33], [2.57, 10.01, 8.39]]}}, "density": {"method": "The volume that VASP's r²SCAN gave after the learned potential's quench.", "known_error": "Against 31 measured amorphous metals it was 3% high on average, and its root-mean-square error in a change was 9%.", "g_per_cm3": 7.02}}